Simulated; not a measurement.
{"formula": "Ba3NiRu2O9", "space_group": "P-3m1", "property": "Bader charges", "method": {"name": "r²SCAN+U (U = 2.4 eV on Ni), with Bader's analysis of the density", "program": "our DFT code", "known_error": "In our tests on over 100 crystals, our DFT code's and VASP's mean charges of an element differed by 0.01 e in the median, and by about 0.3 e at most, in perchlorates, where our DFT code's match a calculation with all the electrons."}, "notes": ["A Bader charge is not an oxidation state: in a salt it's usually smaller, and in an alloy it also counts how the atoms share the space.", "Our own script averages the atoms' charges, and gives any maximum of the density on a bond between two like atoms of a non-metal or metalloid to those atoms.", "The remaining notes are on the crystal's structure and ground state.", "r²SCAN+U can choose the wrong magnetic order, or give one to a crystal that really has none."], "caution": "The crystal's structure or ground state is in some doubt; see the notes after the results.", "values": {"mean_charges_e": {"Ba": 1.6, "Ni": 1.41, "Ru": 2.06, "O": -1.15}, "mean_basin_volumes_Å3": {"Ba": 20.5, "Ni": 8.7, "Ru": 9.7, "O": 11.6}}, "structure": {"cell": {"a": 5.678, "c": 6.966}, "sites": [["Ba", "1a", 0, 0, 0], ["Ba", "2d", "1/3", "2/3", 0.3369], ["Ni", "1b", 0, 0, 0.5], ["Ru", "2d", "1/3", "2/3", 0.83], ["O", "3e", 0.5, 0, 0], ["O", "6i", 0.1726, 0.8274, 0.6749]], "relaxed_in": "r²SCAN+U (U = 2.4 eV on Ni)", "starting_structure": "a calculated one from the Alexandria database"}, "ground_state": {"method": "r²SCAN+U", "program": "our DFT code", "energy_above_hull_meV_per_atom": 11, "magnetic_order": "antiferromagnetic"}, "notes_on_the_results": {"notes": ["The remaining notes are on the crystal's structure and ground state.", "The crystal lies 11 meV per atom above another structure of this formula, one from the Materials Project in space group P6_3/mmc.", "The crystal has moments on Ru, which has no U, and in our tests on such compounds the gap in r²SCAN+U was typically a third of HSE06's.", "The ground state leaves out spin–orbit coupling, which is strong on Ru, and can change or remove the moments, and with them the order and any gap."]}, "run_times": {"this_property": ["Our DFT code, r²SCAN+U single point with Bader charges (30 atoms, 144 k-points, spin-polarised): 52 s on 16 vCPUs (AMD EPYC)."]}}